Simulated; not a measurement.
{"material": "amorphous Si₆₅Al₂₅B₁₀ oxynitride with 50% N", "family": "silicate glasses and oxynitrides", "design": {"base": "Si", "second": "B", "second_percent": 10, "third": "Al", "third_percent": 25, "fourth": null, "fourth_percent": 0, "nitrogen": 50}, "nominal_atomic_percent": {"Al": 10.16, "B": 4.07, "N": 29.67, "O": 29.67, "Si": 26.42}, "method": "One cell of this glass, which learned potentials quenched from the melt and DFT then relaxed. One cell's values scatter about the glass's. Springs kept the hot anions from pairing. So fast a quench leaves more disorder than a real glass has, and the composition may really crystallise or unmix. VASP then calculated the cells in r²SCAN+rVV10 at one k-point, without spin. A cell counts as relaxed if no force is over 0.15 eV/Å. A learned potential proposes how the ions follow a strain or a field, and directions in which it slides are pinned. That can leave one cell's modulus a fifth too high. The moduli are Voigt's averages, an upper bound. Neighbours are counted within 1.32 times the cation's usual distance to its three nearest anions, and their means are over the cations. The mean bond length averages each kind of bond's median. The formation energy is from the elements' crystals and molecules, whose runs had their own cutoff and k-meshes, with no correction. The electrons' responses are plain r²SCAN's. The spectrum is of independent electrons on a finer mesh, with the empty bands raised by HSE06's shift. Tauc's line is fitted where α is 30,000 to 200,000 per cm, and no gap is given where it ends well below the cells' lowest transitions. The index is at 633 nm, from ε∞ in a finite field, with that spectrum's dispersion.", "check_against_measurements": {"summary": "Against measurements on dense films and bulk glasses of oxides and oxynitrides, this method's mean error, and its root-mean-square error in a change, were: density 1% low and 5% (45 cases); Young's modulus 18% low and 21% (29 cases); index 1% high and 3% (34 cases); dielectric constant κ 3% low and 37% (76 cases); Tauc gap 13% low and 23% (31 cases, and 1 with no value). Over amorphous materials of all sorts, they were 1% high and 2% for 50 bond lengths, and 1% high and 13% for 53 coordination numbers. No formation energy or thermal conductivity was compared.", "properties": {"density": {"bar": "met", "least_change_taken_as_resolved": "12%"}, "Young's modulus": {"bar": "missed, with an error in a change of 21% (23% among films), against a bar of 11% and 64% for predicting no change", "least_change_taken_as_resolved": "26%"}, "refractive index": {"bar": "missed, with an error in a change of 4.1% among films, against a bar of 3.5% and 19% for predicting no change", "least_change_taken_as_resolved": "7%"}, "dielectric constant κ": {"bar": "missed, with an error in a change of 37% (45% among films), against a bar of 15% and 90% for predicting no change", "least_change_taken_as_resolved": "57%"}, "Tauc gap": {"bar": "missed, with an error in a change of 23%, against a bar of 9% and 39% for predicting no change", "least_change_taken_as_resolved": "26%"}, "mean bond length": {"bar": "missed, with an error in a change of 2.7% among films, against a bar of 2% and 22% for predicting no change", "least_change_taken_as_resolved": "4%"}, "mean coordination number": {"bar": "missed, with an error in a change of 13% (15% among films), against a bar of 10% and 69% for predicting no change", "least_change_taken_as_resolved": "17%"}}}, "caution": "Some of these results are doubtful; see the notes after them.", "atoms_in_the_cell": {"Al": 10, "B": 4, "N": 30, "O": 30, "Si": 27}, "density_g_per_cm3": 2.679, "youngs_modulus_gpa": 137.139, "mean_coordination": 3.878, "mean_bond_length_angstrom": 1.702, "formation_energy_ev_per_atom": -1.935, "static_dielectric_constant": 7.385, "refractive_index": 1.77, "tauc_gap_ev": 4.852, "bulk_modulus_gpa": 90.855, "shear_modulus_gpa": 54.925, "electronic_dielectric_constant": 3.066, "hse06_gap_between_levels_at_gamma_ev": 4.232, "failures": [], "structure_from_the_learned_potential": {"cubic_cell_side_angstrom": 10.691, "positions_angstrom": {"Al": [[4.546, 5.261, 5.325], [2.329, 3.62, 6.216], [5.013, 2.053, 5.386], [0.65, 8.845, 8.18], [6.902, 1.634, 3.057], [9.771, 8.451, 2.108], [0.463, 1.749, 7.923], [8.261, 8.655, 10.362], [4.224, 8.209, 4.21], [9.507, 3.426, 2.616]], "B": [[4.675, 10.198, 9.447], [0.401, 5.398, 6.901], [10.294, 8.169, 4.987], [10.009, 10.086, 6.408]], "N": [[9.37, 2.416, 1.083], [2.217, 7.941, 7.31], [10.106, 0.158, 5.184], [1.49, 5.347, 6.158], [1.102, 2.275, 6.294], [5.625, 4.909, 3.802], [5.652, 0.227, 10.016], [7.667, 6.964, 7.423], [9.6, 10.347, 2.195], [3.137, 4.007, 8.023], [5.382, 5.399, 6.997], [2.825, 3.617, 2.548], [2.045, 1.43, 8.977], [0.968, 7.664, 4.753], [7.63, 9.229, 8.7], [6.61, 2.87, 5.734], [3.824, 3.511, 5.125], [2.987, 8.964, 3.131], [3.687, 9.556, 8.972], [10.014, 5.647, 7.633], [7.81, 4.116, 7.853], [10.032, 8.528, 6.431], [10.194, 3.005, 8.992], [3.562, 6.785, 5.044], [7.503, 1.29, 8.044], [7.529, 0.248, 4.071], [9.412, 8.522, 3.951], [10.103, 0.02, 7.748], [5.355, 3.838, 1.635], [9.091, 7.495, 0.768]], "O": [[0.345, 1.043, 0.108], [1.153, 9.544, 9.651], [5.008, 6.53, 1.39], [3.306, 8.176, 0.575], [10.401, 2.613, 3.861], [8.967, 5.122, 10.174], [6.939, 9.029, 0.748], [5.767, 8.813, 4.211], [7.407, 5.624, 1.63], [9.222, 2.451, 6.249], [1.154, 3.585, 0.373], [9.982, 7.935, 8.899], [5.159, 0.327, 5.575], [5.184, 8.175, 7.351], [6.473, 2.673, 10.111], [7.798, 3.253, 3.343], [4.853, 10.119, 1.766], [3.949, 6.746, 9.159], [2.819, 5.474, 0.41], [0.778, 7.996, 1.965], [5.257, 4.832, 9.714], [5.22, 2.082, 3.539], [4.753, 1.937, 8.249], [2.562, 0.003, 0.831], [7.706, 5.257, 5.397], [7.197, 9.428, 6.217], [6.999, 0.973, 1.467], [8.857, 10.64, 10.264], [9.821, 5.038, 2.036], [3.706, 2.961, 10.501]], "Si": [[1.57, 8.141, 3.283], [8.538, 10.67, 8.57], [3.721, 8.157, 8.107], [2.107, 6.967, 5.88], [7.005, 4.056, 4.562], [4.324, 3.488, 3.221], [9.091, 10.241, 3.857], [7.789, 2.628, 6.944], [9.325, 7.31, 7.576], [10.467, 1.912, 5.297], [8.902, 5.861, 0.976], [2.57, 3.965, 0.996], [6.802, 8.464, 7.447], [3.394, 9.498, 1.54], [3.303, 2.534, 8.865], [10.587, 2.716, 10.62], [5.928, 5.347, 2.089], [3.834, 6.703, 0.264], [4.41, 5.124, 8.344], [1.703, 0.232, 10.161], [6.194, 10.401, 0.908], [9.492, 0.722, 0.937], [6.142, 1.529, 9.034], [7.101, 5.416, 6.957], [5.299, 3.557, 0.036], [6.375, 10.099, 4.991], [9.239, 4.408, 8.753]]}}, "structure_relaxed_by_dft": {"cubic_cell_side_angstrom": 10.691, "positions_angstrom": {"Al": [[4.537, 5.257, 5.326], [2.334, 3.618, 6.217], [5.007, 2.047, 5.364], [0.637, 8.85, 8.196], [6.904, 1.631, 3.036], [9.771, 8.446, 2.121], [0.466, 1.746, 7.93], [8.316, 8.637, 10.334], [4.253, 8.205, 4.207], [9.494, 3.423, 2.611]], "B": [[4.678, 10.196, 9.444], [0.41, 5.381, 6.923], [10.295, 8.166, 4.994], [10.019, 10.088, 6.408]], "N": [[9.368, 2.412, 1.081], [2.2, 7.964, 7.328], [10.12, 0.156, 5.187], [1.499, 5.356, 6.177], [1.092, 2.291, 6.298], [5.618, 4.911, 3.8], [5.667, 0.213, 10.009], [7.66, 6.966, 7.424], [9.601, 10.342, 2.197], [3.138, 4.005, 8.024], [5.376, 5.399, 6.994], [2.817, 3.615, 2.546], [2.046, 1.43, 8.98], [0.969, 7.657, 4.764], [7.646, 9.234, 8.689], [6.599, 2.877, 5.735], [3.819, 3.509, 5.116], [3.0, 8.969, 3.144], [3.65, 9.588, 8.996], [10.016, 5.646, 7.647], [7.811, 4.119, 7.847], [10.042, 8.525, 6.434], [10.189, 3.0, 8.987], [3.567, 6.794, 5.055], [7.508, 1.292, 8.041], [7.539, 0.262, 4.074], [9.415, 8.527, 3.961], [10.116, 0.016, 7.754], [5.36, 3.85, 1.628], [9.122, 7.487, 0.771]], "O": [[0.346, 1.045, 0.104], [1.128, 9.542, 9.675], [4.991, 6.536, 1.404], [3.292, 8.183, 0.583], [10.375, 2.591, 3.85], [8.955, 5.107, 10.183], [6.966, 9.0, 0.709], [5.803, 8.8, 4.195], [7.405, 5.633, 1.623], [9.212, 2.445, 6.24], [1.145, 3.594, 0.355], [9.95, 7.946, 8.913], [5.153, 0.322, 5.555], [5.181, 8.204, 7.383], [6.468, 2.668, 10.111], [7.791, 3.248, 3.338], [4.873, 10.101, 1.747], [3.943, 6.759, 9.169], [2.81, 5.477, 0.404], [0.785, 8.022, 1.979], [5.26, 4.841, 9.712], [5.232, 2.089, 3.52], [4.748, 1.926, 8.26], [2.563, 0.011, 0.847], [7.705, 5.257, 5.389], [7.202, 9.43, 6.212], [7.023, 0.946, 1.457], [8.874, 10.629, 10.26], [9.817, 5.037, 2.047], [3.699, 2.972, 10.503]], "Si": [[1.581, 8.141, 3.298], [8.545, 10.674, 8.567], [3.707, 8.186, 8.124], [2.112, 6.98, 5.896], [6.996, 4.054, 4.557], [4.321, 3.492, 3.21], [9.097, 10.242, 3.861], [7.781, 2.632, 6.939], [9.321, 7.308, 7.573], [10.463, 1.91, 5.295], [8.907, 5.863, 0.978], [2.558, 3.968, 0.993], [6.806, 8.473, 7.45], [3.398, 9.502, 1.55], [3.299, 2.536, 8.866], [10.58, 2.715, 10.618], [5.928, 5.356, 2.091], [3.82, 6.711, 0.269], [4.407, 5.127, 8.344], [1.713, 0.227, 10.164], [6.217, 10.372, 0.89], [9.491, 0.717, 0.938], [6.147, 1.52, 9.033], [7.096, 5.42, 6.954], [5.3, 3.562, 0.033], [6.385, 10.101, 4.981], [9.235, 4.406, 8.755]]}}, "notes_on_the_results": {"known_limit": "Over the 6 cells of amorphous Si₆₅Al₂₅B₁₀ oxynitride with 50% N, 4 of the 24 B atoms have only two neighbours. The learned potential's fast quench often leaves such atoms, so boron's coordination here, and the properties that depend on it, needn't be a real glass's."}, "run_times": ["melt and quench on the learned potential PET-MAD-S 1.6 (with VASP's single points, to correct its pressure), 6 runs (98 to 101 atoms): 4,175 to 7,965 s each on 4 vCPUs (AMD EPYC).", "r²SCAN+rVV10 relaxation in VASP, 6 runs (98 to 101 atoms): 170 to 438 s each on 16 vCPUs (AMD EPYC, Intel Xeon).", "r²SCAN response to a field in VASP, 4 runs (98 to 101 atoms): 603 to 1,260 s each on 16 vCPUs (AMD EPYC, Intel Xeon).", "r²SCAN+rVV10 force constants in VASP, 4 runs (98 to 101 atoms): 362 to 606 s each on 16 vCPUs (AMD EPYC, Intel Xeon).", "r²SCAN+rVV10 elastic constants in VASP, 6 runs (98 to 101 atoms): 465 to 1,484 s each on 16 vCPUs (AMD EPYC, Intel Xeon).", "HSE06 levels in VASP, 4 runs (98 to 101 atoms): 53 to 121 s each on 16 vCPUs (AMD EPYC).", "r²SCAN optical spectrum in VASP, 4 runs (98 to 101 atoms): 380 to 701 s each on 16 vCPUs (AMD EPYC, Intel Xeon)."]}